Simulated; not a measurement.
{"molecule": "Rh(C4H6)", "what": "The cross section and rate for the ionisation of (butadiene)rhodium by electrons, with its polarisability, in the gas", "formula": "C4H6Rh", "ligands": {"C4H6": "butadiene"}, "about": "Each species is calculated as one molecule in vacuum, in its lowest form found. Molecules are chosen to fill series, and some have never been made.", "series": ["The ions of M(C4H6), in the gas", "The ions of RhL (L neutral), in the gas"], "method": {"structure": "The lowest form found of the neutral, a doublet, from starts that the learned potential OrbMol-v2 proposed. It was relaxed in ωB97X-D3(BJ), in PySCF.", "cross_section": "The binary-encounter-Bethe (BEB) model of Kim and Rudd (Phys. Rev. A 50, 3954), a formula with no fitted constant, on the binding and kinetic energies of Hartree–Fock orbitals from PySCF 2.15.1. Those are in def2-TZVP. The level with the largest share (79%) of the orbital that ωB97X-D3(BJ)'s ion lacks is moved to ωB97M-V's vertical ionisation energy, as is any that lies above that, and the others keep Hartree–Fock's energies, which are often too deep. The rates depend strongly on those levels, so they're rougher than the peak. It's the total over all the ions that a collision gives, but leaves out excitation followed by autoionisation. Orbitals of like energies are listed together. Atoms beyond Ne have that basis uncontracted, and SBKJC core potentials, after Huo and Kim (Chem. Phys. Lett. 319, 576). Ionisation from those cores is left out.", "on_G₀W₀'s_levels": "The same sum, on ωB97X-D3(BJ)'s orbitals in that basis, with their binding energies from PySCF's G₀W₀ (density-fitted, by analytic continuation), and with no level moved. Each estimates a band of the photoelectron spectrum, without spin–orbit coupling, though beyond about 20 eV a real band often breaks up into satellites. Levels that DFT puts deeper than 40 eV only keep DFT's energies, and are marked so. A level's make-up is Löwdin's, in the free atoms' orbitals. Each spin has levels of its own, which only roughly stand for the ion's multiplets.", "dipole_and_polarisability": "ωB97M-V without its VV10 term, in PySCF, with all electrons in x2c-TZVPPall and diffuse functions. The polarisability is the electronic part alone, from the dipole in small static fields."}, "checks_against_measurements": ["On 1 measured peak cross section of a transition metal's compound, BEB on Hartree–Fock's levels is off by 0.30 Å² (2.0%), but that is too few to judge. BEB on G₀W₀'s levels is off by 9.7%.", "The rates, and the cross sections away from the peak, aren't checked.", "On 23 measured first photoelectron bands of transition metals' compounds (mostly closed shells), G₀W₀ is off by a mean of 0.25 eV (2.6%) and at most 0.7 eV, which passes the limit of 5% that was set beforehand. Their deeper levels aren't checked.", "On 16 measured polarisabilities (of hydrides, halides, three metallocenes and OsO4), ωB97M-V is off by a mean of 0.31 Å³ (3.6%), which passes the limit of 6% that was set beforehand, as do its trends. It had no case like this one, so this counts as unchecked."], "vertical_ionisation_energy_eV": {"ωB97M-V": 6.41, "PBE0-D3(BJ)": 6.45, "r²SCAN-D4": 6.44, "B2GP-PLYP-D3(BJ)": 6.36, "CCSD(T)": 6.35}, "Hartree–Fock_orbitals_[binding_eV,kinetic_eV,electrons]": [[6.8, 38.2, 1, "moved to the ionisation energy"], [7.7, 38.3, 1], [9.3, 58.7, 1], [9.3, 69.4, 1], [10.1, 63.0, 1], [10.1, 72.7, 1], [10.6, 42.4, 1], [11.0, 71.2, 3], [12.3, 34.0, 1], [12.3, 59.6, 1], [12.7, 29.2, 1], [14.0, 32.5, 3], [14.1, 37.0, 1], [15.3, 31.1, 1], [15.6, 35.4, 1], [16.3, 32.4, 2], [18.3, 27.3, 2], [19.6, 34.1, 2], [22.9, 35.9, 1], [23.4, 36.1, 1], [26.5, 40.4, 2], [29.7, 39.8, 2], [61.2, 64.7, 3], [64.6, 64.6, 3], [98.8, 43.1, 1], [101.6, 42.9, 1], [305.4, 435.9, 8]], "BEB_cross_section_Å²": {"8 eV": 0.301, "10 eV": 0.915, "12 eV": 1.9, "15 eV": 3.76, "20 eV": 7.02, "30 eV": 11.6, "50 eV": 15.3, "70 eV": 16.1, "100 eV": 15.7, "200 eV": 12.5, "500 eV": 7.44, "1000 eV": 4.53}, "its_peak": {"eV": 74, "Å²": 16.1}, "BEB_rate_coefficient_for_Maxwellian_electrons_m³_per_s": {"kT = 2 eV": {"value": 1.2e-15, "with_the_methods'_highest_and_lowest_ionisation_energies": [1.2e-15, 1.2e-15]}, "kT = 3 eV": {"value": 6.2e-15, "with_the_methods'_highest_and_lowest_ionisation_energies": [6.1e-15, 6.3e-15]}, "kT = 5 eV": {"value": 2.9e-14, "with_the_methods'_highest_and_lowest_ionisation_energies": [2.9e-14, 3e-14]}, "kT = 10 eV": {"value": 1.3e-13, "with_the_methods'_highest_and_lowest_ionisation_energies": [1.3e-13, 1.3e-13]}}, "on_G₀W₀'s_levels": {"G₀W₀_levels_[binding_eV,kinetic_eV,electrons,make-up]": [[6.4, 52.0, 1, "51% C 2p, 43% Rh 4d"], [7.0, 67.7, 1, "89% Rh 4d"], [7.5, 67.6, 2, "89% Rh 4d"], [7.7, 70.1, 1, "93% Rh 4d"], [8.0, 70.0, 2, "93% Rh 4d"], [8.2, 55.5, 1, "65% Rh 4d, 31% C 2p"], [8.6, 56.8, 1, "67% Rh 4d, 29% C 2p"], [9.8, 38.7, 1, "75% C 2p, 21% Rh 4d"], [10.4, 48.9, 1, "54% C 2p, 41% Rh 4d"], [11.8, 30.1, 2, "78% C 2p"], [13.0, 33.3, 4, "64% C 2p, 28% H 1s"], [14.2, 32.6, 2, "66% C 2p, 27% H 1s"], [14.9, 32.5, 2, "72% C 2p, 21% H 1s"], [16.8, 27.2, 2, "65% C 2p, 24% H 1s"], [17.7, 35.0, 2, "36% C 2p, 34% H 1s"], [20.4, 36.9, 2, "37% C 2s, 34% C 2p"], [23.0, 41.3, 2, "56% C 2s, 22% C 2p"], [25.5, 40.6, 2, "67% C 2s"], [54.5, 65.0, 4, "99% Rh 4p", "DFT's"], [55.6, 64.9, 2, "99% Rh 4p", "DFT's"], [88.1, 43.7, 2, "98% Rh 4s", "DFT's"], [279.7, 435.5, 8, "99% C 1s", "DFT's"]], "BEB_cross_section_Å²": {"8 eV": 0.409, "10 eV": 1.8, "12 eV": 3.33, "15 eV": 5.84, "20 eV": 9.84, "30 eV": 15.1, "50 eV": 19.1, "70 eV": 19.7, "100 eV": 19.0, "200 eV": 15.0, "500 eV": 8.82, "1000 eV": 5.34}, "its_peak": {"eV": 69, "Å²": 19.7}, "BEB_rate_coefficient_for_Maxwellian_electrons_m³_per_s": {"kT = 2 eV": 2e-15, "kT = 3 eV": 9.8e-15, "kT = 5 eV": 4.3e-14, "kT = 10 eV": 1.7e-13}, "agreement": "Its first level, at 6.35 eV, is 1% below ωB97M-V's vertical ionisation energy without its spin–orbit shift. Its peak is 23% above that on Hartree–Fock's levels, and its rate at kT = 3 eV is 59% above theirs."}, "in_ωB97M-V": {"dipole_moment_D": 1.13, "mean_polarisability_Å³": 12.2}, "atoms_in_ωB97X-D3(BJ)_Å": "Rh 0.000 0.000 0.000; C -0.569 1.667 -1.340; C 0.077 2.087 -0.172; C 1.369 1.570 0.233; C 2.064 0.613 -0.515; H -1.590 1.995 -1.504; H -0.017 1.407 -2.237; H -0.460 2.693 0.552; H 1.711 1.823 1.232; H 2.955 0.175 -0.080; H 2.019 0.591 -1.599", "run_times": ["ωB97X-D3(BJ) relaxations of a neutral species, with its vibrations, and its single points in four functionals and with spin–orbit coupling, and its ions at that structure, its Hartree–Fock orbitals and its dipole in small fields, in PySCF (11 atoms): 939 s on 8 vCPUs (AMD EPYC).", "ωB97X-D3(BJ) single points of a neutral and its cation, with the neutral's Hartree–Fock orbitals and G0W0 levels, in PySCF (11 atoms): 59 s on 4 vCPUs (AMD EPYC)."]}